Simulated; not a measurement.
{"formula": "BN", "space_group": "F-43m", "property": "lattice thermal conductivity", "of": {"temperature_K": 600}, "method": {"name": "the phonons' Boltzmann equation with three-phonon, four-phonon and isotope scattering, and wave-like tunnelling between branches, on forces from r²SCAN", "program": "The DFT code, phono3py 4.13 and FourPhonon 1.3, with our own scripts for the force constants", "known_error": "In our test of r²SCAN near 300 K on 44 crystals that are bonded in three dimensions, it lay typically 13% above single crystals' measured values and 50% above polycrystals', and one in ten was off by a factor of 2."}, "notes": ["The conductivity is a mean over directions, for the perfect lattice as it is at 0 K, whether or not that survives to this temperature.", "The force constants were fitted to the forces in 76 randomly displaced supercells, with Born charges found by perturbation theory with r²SCAN.", "The strongest bonds set the cubic forces' share, which says little of a loosely held atom.", "The carriers' medians are weighted by the heat that each mode carries, and that of the free path needn't be the product of the other two. These medians follow whichever modes still carry the heat, so more scattering can raise them.", "Branches are counted from the lowest at each wavevector.", "The phonons' mesh has 9,261 wavevectors, and a listed mode's share of the heat is that of all its equivalent wavevectors together. The modes nearest Γ also stand for the longer waves that the mesh misses, so their shares, and those of the lowest frequencies, depend on the mesh.", "The grains' walls are taken to scatter every phonon.", "Wavevectors q are in the reciprocal axes of the conventional cell.", "The remaining notes are on the crystal's structure and ground state.", "The measured crystal that matches it was made under high pressure, and may be only metastable at normal pressure.", "A real form can lie above another if it is made at high pressure or temperature. DFT can also misrank two forms, as r²SCAN puts rutile above anatase, and hcp Co above bcc.", "The gap in r²SCAN is typically 20 to 30% too narrow, by our tests."], "values": {"conductivity_W_per_m_K": 430, "isotopically_pure_conductivity_W_per_m_K": 650, "conductivity_in_100_nm_grains_W_per_m_K": 230, "lattice_thermal_diffusivity_mm2_per_s": 86, "isochoric_heat_capacity_MJ_per_m3_K": 4.98, "heat_carriers": {"median_free_path_nm": 65, "median_speed_km_per_s": 9.0, "median_lifetime_ps": 6.1, "percent_of_heat_capacity_that_carries_half_the_heat": 11}, "frequency_below_which_heat_is_carried_cm-1": {"50%": 530, "90%": 787}, "percent_of_heat_by_frequency_cm-1": {"0 to 100": 2, "100 to 200": 10, "200 to 300": 7, "300 to 400": 11, "400 to 500": 14, "500 to 600": 18, "600 to 700": 16, "700 to 800": 12, "800 to 900": 7, "over 900": 2}, "percent_of_heat_by_branch": {"1": 36, "2": 35, "3": 28, "4": 0, "5": 0, "6": 1}, "modes_that_carry_the_most_heat": [{"branch": 1, "at": "q = (2/21, 2/21, 0)", "equivalent_wavevectors": 12, "frequency_cm-1": 121, "speed_km_per_s": 9.5, "lifetime_ps": 230, "percent_of_heat": 3.2}, {"branch": 3, "at": "q = (2/21, 0, 0)", "equivalent_wavevectors": 6, "frequency_cm-1": 137, "speed_km_per_s": 15, "lifetime_ps": 120, "percent_of_heat": 2.4}, {"branch": 2, "at": "q = (1/21, 1/21, 1/21)", "equivalent_wavevectors": 8, "frequency_cm-1": 79, "speed_km_per_s": 10, "lifetime_ps": 95, "percent_of_heat": 1.2}, {"branch": 1, "at": "q = (1/21, 1/21, 1/21)", "equivalent_wavevectors": 8, "frequency_cm-1": 79, "speed_km_per_s": 10, "lifetime_ps": 95, "percent_of_heat": 1.2}, {"branch": 3, "at": "q = (1/21, 1/21, 1/21)", "equivalent_wavevectors": 8, "frequency_cm-1": 131, "speed_km_per_s": 17, "lifetime_ps": 27, "percent_of_heat": 1.0}, {"branch": 1, "at": "q = (1/7, 1/7, 1/21)", "equivalent_wavevectors": 24, "frequency_cm-1": 185, "speed_km_per_s": 9.2, "lifetime_ps": 46, "percent_of_heat": 1.0}, {"branch": 1, "at": "q = (5/21, 1/7, 1/21)", "equivalent_wavevectors": 48, "frequency_cm-1": 256, "speed_km_per_s": 9.6, "lifetime_ps": 15, "percent_of_heat": 0.7}, {"branch": 1, "at": "q = (1/7, 1/21, 1/21)", "equivalent_wavevectors": 24, "frequency_cm-1": 155, "speed_km_per_s": 11, "lifetime_ps": 19, "percent_of_heat": 0.6}], "heat_capacity_weighted_anharmonic_linewidth_percent_of_frequency": 0.14, "cubic_forces_at_classical_thermal_displacements_percent_of_harmonic": 10, "four_phonon_percent_of_heat_carrying_phonons_scattering": 6, "tunnelling_percent_of_conductivity": 0}, "structure": {"cell": {"a": 3.61}, "sites": [["B", "4a", 0, 0, 0], ["N", "4c", 0.25, 0.25, 0.25]], "relaxed_in": "r²SCAN", "starting_structure": "a measured one from the Crystallography Open Database"}, "ground_state": {"method": "r²SCAN", "program": "dft", "energy_above_hull_meV_per_atom": 59, "magnetic_order": "none"}, "notes_on_the_results": {"notes": ["The conductivity would be 9% higher without four-phonon scattering, and 11% lower in the relaxation-time approximation.", "Our own correction for the longest sound waves, which phono3py's mesh samples poorly, gives 4% of the conductivity.", "A separate calculation of its harmonic spectrum, by frozen waves, found no imaginary mode at its own wavevectors.", "The remaining notes are on the crystal's structure and ground state.", "The crystal lies 59 meV per atom above another structure of this formula, a measured one (COD 9008997) in space group P6_3/mmc, whose strongest bonds, judged by their lengths, form layers."]}, "run_times": {"this_property": ["Drawing of randomly displaced supercells: 1 s on 4 vCPUs (AMD EPYC).", "r²SCAN single point, 80 runs: from 3 s (24 atoms, 16 k-points) to 14 s (30 atoms, 3×3×3 k-mesh) on 4 vCPUs, summing to 9.5 min.", "r²SCAN DFPT permittivity and Born charges with their ground state (2 atoms, 9×9×9 k-mesh, 10×10×10 k-mesh for the field's response in a reduced basis): 6 s on 4 vCPUs (Intel Xeon).", "phono3py and FourPhonon, phonon Boltzmann transport with three-phonon scattering and randomly sampled four-phonon processes, after a fit of force constants to given forces (2 atoms, 9,261 three-phonon q-points): 3.9 min on 16 vCPUs (AMD EPYC).", "Together these used 1.7 vCPU-hours."]}}